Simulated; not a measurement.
{"series": "Ions by the loss of Cl from IrOₙCl, in the gas", "what_changes": "the number of O ligands, n", "about": "These values are gathered from the members' own records, and the series may have further members that aren't given here. A pair of members is compared in the methods that have both. The methods disagree on it if two put it in opposite orders, each by more than any stated margin, and it's otherwise too close to tell if one is within that margin. Signs are counted likewise. A percentage is null where the mean size is within the margin. Agreement between methods doesn't show that they're right.", "quantities": [{"quantity": "the threshold at 0 K of dissociative attachment, with the electron on what is lost, in eV", "methods_and_checks": ["A threshold is the least energy that an electron has to bring for the parts at rest, with no barrier or resonance calculated, and a negative one means that the step gives out energy. Single points in PySCF, in a triple-zeta basis with diffuse functions (quadruple zeta for CCSD(T)), on ωB97X-D3(BJ) structures, with a shared spin–orbit shift and, unless the value is vertical, zero-point energy. A member may never have been made. Each ion has the lowest form that any start reached. Other isomers weren't searched for, and may lie lower. Thresholds of attachment aren't checked against measurements."], "members": [{"member": "e⁻ + IrCl → Ir + Cl⁻", "ωB97M-V": 0.02, "PBE0-D3(BJ)": -0.03, "r²SCAN-D4": 0.14, "B2GP-PLYP-D3(BJ)": -0.05, "CCSD(T)": -0.07}, {"member": "e⁻ + IrOCl → IrO + Cl⁻", "note": "The methods disagree on the spin of IrO: the doublet is lower in r²SCAN-D4, by up to 0.04 eV. The relaxed IrO is taken as the quartet in every method. ωB97M-V is 0.39 eV from CCSD(T) for this value, so the main value is unsure. Its own record has more doubts.", "ωB97M-V": 0.41, "PBE0-D3(BJ)": 0.47, "r²SCAN-D4": 0.75, "B2GP-PLYP-D3(BJ)": 0.75, "CCSD(T)": 0.8}, {"member": "e⁻ + IrO2Cl → IrO2 + Cl⁻", "ωB97M-V": -0.26, "PBE0-D3(BJ)": -0.03, "r²SCAN-D4": 0.21, "B2GP-PLYP-D3(BJ)": 0.03, "CCSD(T)": -0.1}], "agreement": {"margin": 0.05, "all methods": {"on_each_member's_sign": {"agree": 1, "disagree": 2}, "on_each_pair's_order": {"agree": 2, "disagree": 1}}, "PBE0-D3(BJ) against ωB97M-V": {"on_each_member's_sign": {"agree": 1, "disagree": 0, "too_close_to_tell": 2}, "on_each_pair's_order": {"agree": 2, "disagree": 0, "too_close_to_tell": 1}, "mean_difference": 0.08, "mean_absolute_difference_as_percent_of_the_mean_size": 49.3, "mean_absolute_difference_in_changes_between_members_as_percent_of_their_mean_size": 41.8}, "r²SCAN-D4 against ωB97M-V": {"on_each_member's_sign": {"agree": 1, "disagree": 1, "too_close_to_tell": 1}, "on_each_pair's_order": {"agree": 2, "disagree": 1}, "mean_difference": 0.31, "mean_absolute_difference_as_percent_of_the_mean_size": 134.8, "mean_absolute_difference_in_changes_between_members_as_percent_of_their_mean_size": 52.2}, "B2GP-PLYP-D3(BJ) against ωB97M-V": {"on_each_member's_sign": {"agree": 1, "disagree": 0, "too_close_to_tell": 2}, "on_each_pair's_order": {"agree": 2, "disagree": 1}, "mean_difference": 0.187, "mean_absolute_difference_as_percent_of_the_mean_size": 101.4, "mean_absolute_difference_in_changes_between_members_as_percent_of_their_mean_size": 61.2}, "CCSD(T) against ωB97M-V": {"on_each_member's_sign": {"agree": 2, "disagree": 0, "too_close_to_tell": 1}, "on_each_pair's_order": {"agree": 2, "disagree": 0, "too_close_to_tell": 1}, "mean_difference": 0.153, "mean_absolute_difference_as_percent_of_the_mean_size": 92.8, "mean_absolute_difference_in_changes_between_members_as_percent_of_their_mean_size": 71.6}}}, {"quantity": "the threshold at 0 K of dissociative ionisation, in eV", "methods_and_checks": ["A threshold is the least energy that an electron has to bring for the parts at rest, with no barrier or resonance calculated, and a negative one means that the step gives out energy. Single points in PySCF, in a triple-zeta basis with diffuse functions (quadruple zeta for CCSD(T)), on ωB97X-D3(BJ) structures, with a shared spin–orbit shift and, unless the value is vertical, zero-point energy. A member may never have been made. Each ion has the lowest form that any start reached. Other isomers weren't searched for, and may lie lower. The check that follows covers only the members that are marked as within it. On 16 measured thresholds of dissociative ionisation (of halomethanes, three hydrides and three carbonyls), ωB97M-V is off by a mean of 0.25 eV (2.1%), which passes the limit of 3% that was set beforehand, as do its trends."], "members": [{"member": "e⁻ + IrCl → Ir⁺ + Cl + 2 e⁻", "note": "The methods disagree on the spin of Ir⁺: the triplet is lower in ωB97M-V, by up to 0.13 eV. The relaxed Ir⁺ is taken as the quintet in every method.", "ωB97M-V": 12.47, "PBE0-D3(BJ)": 12.35, "r²SCAN-D4": 12.55, "B2GP-PLYP-D3(BJ)": 12.27, "CCSD(T)": 12.12}, {"member": "e⁻ + IrOCl → IrO⁺ + Cl + 2 e⁻", "note": "CCSD(T) is unsure, since its triples move it by 0.67 eV for this value. In the reference determinant of CCSD(T), IrOCl is a mixture of spins (⟨S²⟩ is 0.26, against 0.00 for a pure singlet), which makes CCSD(T) less sure.", "ωB97M-V": 13.36, "PBE0-D3(BJ)": 13.27, "r²SCAN-D4": 13.46, "B2GP-PLYP-D3(BJ)": 13.72, "CCSD(T)": 13.59}, {"member": "e⁻ + IrO2Cl → IrO2⁺ + Cl + 2 e⁻", "ωB97M-V": 13.96, "PBE0-D3(BJ)": 14.05, "r²SCAN-D4": 14.17, "B2GP-PLYP-D3(BJ)": 13.75, "CCSD(T)": 13.77}], "agreement": {"margin": 0.05, "all methods": {"on_each_member's_sign": {"agree": 3, "disagree": 0}, "on_each_pair's_order": {"agree": 2, "disagree": 0, "too_close_to_tell": 1}}, "PBE0-D3(BJ) against ωB97M-V": {"on_each_member's_sign": {"agree": 3, "disagree": 0}, "on_each_pair's_order": {"agree": 3, "disagree": 0}, "mean_difference": -0.04, "mean_absolute_difference_as_percent_of_the_mean_size": 0.8, "mean_absolute_difference_in_changes_between_members_as_percent_of_their_mean_size": 14.1}, "r²SCAN-D4 against ωB97M-V": {"on_each_member's_sign": {"agree": 3, "disagree": 0}, "on_each_pair's_order": {"agree": 3, "disagree": 0}, "mean_difference": 0.13, "mean_absolute_difference_as_percent_of_the_mean_size": 1.0, "mean_absolute_difference_in_changes_between_members_as_percent_of_their_mean_size": 8.7}, "B2GP-PLYP-D3(BJ) against ωB97M-V": {"on_each_member's_sign": {"agree": 3, "disagree": 0}, "on_each_pair's_order": {"agree": 2, "disagree": 0, "too_close_to_tell": 1}, "mean_difference": -0.0167, "mean_absolute_difference_as_percent_of_the_mean_size": 1.9, "mean_absolute_difference_in_changes_between_members_as_percent_of_their_mean_size": 38.3}, "CCSD(T) against ωB97M-V": {"on_each_member's_sign": {"agree": 3, "disagree": 0}, "on_each_pair's_order": {"agree": 3, "disagree": 0}, "mean_difference": -0.103, "mean_absolute_difference_as_percent_of_the_mean_size": 1.9, "mean_absolute_difference_in_changes_between_members_as_percent_of_their_mean_size": 38.9}}}, {"quantity": "the threshold at 0 K of dissociative attachment, with the electron on what remains, in eV", "methods_and_checks": ["A threshold is the least energy that an electron has to bring for the parts at rest, with no barrier or resonance calculated, and a negative one means that the step gives out energy. Single points in PySCF, in a triple-zeta basis with diffuse functions (quadruple zeta for CCSD(T)), on ωB97X-D3(BJ) structures, with a shared spin–orbit shift and, unless the value is vertical, zero-point energy. A member may never have been made. Each ion has the lowest form that any start reached. Other isomers weren't searched for, and may lie lower. Thresholds of attachment aren't checked against measurements."], "members": [{"member": "e⁻ + IrCl → Ir⁻ + Cl", "note": "ωB97M-V is 0.41 eV from CCSD(T) for this value, so the main value is unsure. The spin–orbit shift, which is only rough for a transition metal's ions, is 0.20 eV for this value.", "ωB97M-V": 2.21, "PBE0-D3(BJ)": 2.08, "r²SCAN-D4": 2.12, "B2GP-PLYP-D3(BJ)": 1.96, "CCSD(T)": 1.8}, {"member": "e⁻ + IrOCl → IrO⁻ + Cl", "note": "In the reference determinant of CCSD(T), IrOCl is a mixture of spins (⟨S²⟩ is 0.26, against 0.00 for a pure singlet), which makes CCSD(T) less sure.", "ωB97M-V": 2.11, "PBE0-D3(BJ)": 2.02, "r²SCAN-D4": 2.1, "B2GP-PLYP-D3(BJ)": 2.24, "CCSD(T)": 2.13}, {"member": "e⁻ + IrO2Cl → IrO2⁻ + Cl", "ωB97M-V": -0.18, "PBE0-D3(BJ)": 0.03, "r²SCAN-D4": 0.27, "B2GP-PLYP-D3(BJ)": 0.11, "CCSD(T)": -0.17}], "agreement": {"margin": 0.05, "all methods": {"on_each_member's_sign": {"agree": 2, "disagree": 1}, "on_each_pair's_order": {"agree": 2, "disagree": 1}}, "PBE0-D3(BJ) against ωB97M-V": {"on_each_member's_sign": {"agree": 2, "disagree": 0, "too_close_to_tell": 1}, "on_each_pair's_order": {"agree": 3, "disagree": 0}, "mean_difference": -0.00333, "mean_absolute_difference_as_percent_of_the_mean_size": 9.6, "mean_absolute_difference_in_changes_between_members_as_percent_of_their_mean_size": 14.2}, "r²SCAN-D4 against ωB97M-V": {"on_each_member's_sign": {"agree": 2, "disagree": 1}, "on_each_pair's_order": {"agree": 2, "disagree": 0, "too_close_to_tell": 1}, "mean_difference": 0.117, "mean_absolute_difference_as_percent_of_the_mean_size": 12.2, "mean_absolute_difference_in_changes_between_members_as_percent_of_their_mean_size": 22.6}, "B2GP-PLYP-D3(BJ) against ωB97M-V": {"on_each_member's_sign": {"agree": 2, "disagree": 1}, "on_each_pair's_order": {"agree": 2, "disagree": 1}, "mean_difference": 0.0567, "mean_absolute_difference_as_percent_of_the_mean_size": 14.9, "mean_absolute_difference_in_changes_between_members_as_percent_of_their_mean_size": 22.6}, "CCSD(T) against ωB97M-V": {"on_each_member's_sign": {"agree": 3, "disagree": 0}, "on_each_pair's_order": {"agree": 2, "disagree": 1}, "mean_difference": -0.127, "mean_absolute_difference_as_percent_of_the_mean_size": 9.8, "mean_absolute_difference_in_changes_between_members_as_percent_of_their_mean_size": 18.0}}}]}